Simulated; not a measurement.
{"formula": "KZr2(AsO4)3", "space_group": "R-3c", "property": "lattice thermal conductivity", "of": {"temperature_K": 300}, "method": {"name": "the phonons' Boltzmann equation with three-phonon, four-phonon and isotope scattering, and wave-like tunnelling between branches, on forces from r²SCAN", "program": "The DFT code, phono3py 4.13 and FourPhonon 1.3, with our own scripts for the force constants", "known_error": "In our tests near 300 K, some in PBEsol, crystals that were too anharmonic for this method or had imaginary modes came out at 0.3 to 4 times the measured value."}, "notes": ["The crystal is taken as perfectly ordered, and any mixing of its elements on one kind of site, as in a solid solution, would usually lower the conductivity, and greatly if their masses differ widely.", "An element's sites are numbered in the order in which the structure lists them.", "Wavevectors q are in the reciprocal axes of the conventional cell.", "The remaining notes are on the crystal's structure and ground state.", "The gap in r²SCAN is typically 20 to 30% too narrow, by our tests."], "caution": "Some of these results are doubtful; see the notes after them.", "values": {"conductivity_W_per_m_K": null}, "structure": {"cell": {"a": 9.134, "c": 24.494}, "sites": [["K", "6b", 0, 0, 0], ["Zr", "12c", 0, 0, 0.1471], ["As", "18e", 0.2849, 0, 0.25], ["O", "36f", 0.0279, 0.191, 0.9063], ["O", "36f", 0.0411, 0.2038, 0.1946]], "relaxed_in": "r²SCAN", "starting_structure": "a calculated one from the Materials Project"}, "ground_state": {"method": "r²SCAN", "program": "dft", "energy_above_hull_meV_per_atom": 0, "magnetic_order": "none"}, "notes_on_the_results": {"notes": ["The conductivity isn't settled, since the calculation gives its phonons a mean width of 14.3% of their frequencies, which is too wide for the method, whose limit is 8%. That width may be the method's error, since the crystal has stiff bonds, with phonons up to 1018 cm⁻¹, and where such bonds swing, as in a molecular ion, this method can overstate four-phonon scattering. Without four-phonon scattering, whose calculated rates are unsure once they are so high, the mean width would be 6.6%. The fitted force constants give no imaginary phonon.", "The solution itself came to 1.00 W/(m K), as a mean over directions. That and the figures below may be far off, and count as no values. In our tests, crystals that were too anharmonic mostly came out at 0.4 to 0.9 times their measured conductivities, but CuI at 4 times. The force constants were fitted to the forces in 40 randomly displaced supercells, with Born charges found by perturbation theory with r²SCAN.", "By direction, the solution came to 1.00 W/(m K) in the plane of a and b, and 1.00 along c.", "The heat capacity is 1.87 MJ/(m³ K). In displacements as large as classical thermal motion's, the cubic forces are 15% of the harmonic ones. The strongest bonds set that figure, which says little of a loosely held atom. Over all the modes, most of which carry little heat, the phonons' widths are on average 14.3% of their frequencies, and would be 6.6% without four-phonon scattering. Four-phonon collisions make 34% of the scattering of those that carry the heat.", "Half of the heat is carried by phonons below 132 cm⁻¹, and nine tenths below 359, in a spectrum that reaches 1018 and whose widest gap runs from 498 to 819. Half is carried by free paths of over 0.69 nm, in modes that hold 8.5% of the heat capacity. Half is carried by phonons that are faster than 1.8 km/s, and half by those that live longer than 0.40 ps. These medians follow whichever modes still carry the heat, so more scattering can raise them.", "By frequency, in steps of 50 cm⁻¹ from zero, the shares of the heat are 17, 22, 17, 18, 7, 4, 4, 5 and 2%, with 4% above 450. By branch, counted from the lowest at each wavevector, the first 6 carry 6, 8, 1, 3, 3 and 2%, and the other 102 together 77%.", "These are the 8 modes with the largest shares of the heat on this mesh of 225 wavevectors, each with its number of equivalent wavevectors, its frequency, speed and lifetime, and their joint share: branch 2 at q = (0, 1/5, 1/3), ×6, 28 cm⁻¹, 3.1 km/s, 2.3 ps, 2.6%; branch 1 at q = (1/5, 0, 0), ×6, 25 cm⁻¹, 2.9 km/s, 1.8 ps, 2.2%; branch 1 at q = (1/5, 0, 1/3), ×6, 32 cm⁻¹, 3.4 km/s, 0.95 ps, 1.3%; branch 2 at q = (1/5, 0, 0), ×6, 29 cm⁻¹, 3.0 km/s, 0.76 ps, 1.0%; branch 2 at q = (1/5, 0, 1/3), ×6, 33 cm⁻¹, 2.8 km/s, 1.1 ps, 1.0%; branch 33 at q = (1/5, 1/5, 2/3), ×12, 185 cm⁻¹, 3.5 km/s, 0.40 ps, 0.7%; branch 36 at q = (2/5, 0, 2/3), ×6, 194 cm⁻¹, 4.0 km/s, 0.57 ps, 0.6%; branch 35 at q = (1/5, 1/5, 1/3), ×12, 198 cm⁻¹, 3.2 km/s, 0.42 ps, 0.6%. The modes nearest Γ also stand for the longer waves that the mesh misses, so their shares, and those of the lowest frequencies, depend on the mesh. The four-phonon rates are sampled at random, so the lifetime and share of a mode that is scattered mostly that way can be far off.", "It would be 25% higher without four-phonon scattering, the same with one isotope of each element, and the same by relaxation times, which treat every collision as resisting the flow. Tunnelling between modes gives 73% of it, or 0.73 W/(m K), which is left out of the shares of the heat above. In grains of 100 nm, whose walls scatter every phonon, it is 1.00 W/(m K), or 100% as much. That includes 0.73 W/(m K) of tunnelling, which was calculated again with the walls' scattering added to the modes' widths. Of the heat in those grains, tunnelling aside, half is carried below 133 cm⁻¹ and nine tenths below 360, and the lowest three branches carry 14%. Tunnelling isn't calculated again for the mean values without four-phonon scattering and with one isotope of each element, but is held at 0.73 W/(m K).", "By the fitted force constants, the lowest optical mode at Γ is 15 cm⁻¹, moving the atoms mostly perpendicular to c, with 98% of its kinetic energy on O (68% on O1 and 30% on O2); and the lowest mode of the waves that double the cell, at q = (0, 1/2, 1), is 18 cm⁻¹, with 56% of its kinetic energy on O (42% on O2 and 14% on O1) and 38% on K. Under 40 cm⁻¹ the fit can be off by tens of cm⁻¹, and can hide a weak instability. A mode can be low because its atoms are heavy, so these shares needn't show which atom is held most loosely.", "At 300 K its phonons are strongly damped. Heat then also shifts their frequencies, which is left out, and can change the value by a third or more. The widths and the four-phonon share may be too high, and the conductivity too low, since the crystal has stiff bonds, with phonons up to 1018 cm⁻¹, and where such bonds swing, as in a molecular ion, this method can overstate four-phonon scattering.", "In its harmonic spectrum, by frozen waves, a mode at Γ or on the zone's boundary is too soft, beside the calculation's noise, to be sure of its frequency or that it's real."]}, "run_times": {"this_property": ["Drawing of randomly displaced supercells: 3 s on 4 vCPUs (AMD EPYC).", "r²SCAN single point, 44 runs: from 10 s (108 atoms, 2 k-points) to 51 s (180 atoms, 4 k-points) on 16 vCPUs (AMD EPYC), summing to 17 min.", "r²SCAN DFPT permittivity and Born charges with their ground state (36 atoms, 16 k-points, further k-points of its own for the field's response): 26 s on 16 vCPUs (AMD EPYC).", "phono3py and FourPhonon, phonon Boltzmann transport with three-phonon scattering and randomly sampled four-phonon processes, after a fit of force constants to given forces (36 atoms, 225 three-phonon q-points): 7.7 min on 16 vCPUs (AMD EPYC).", "Together these used 6.7 vCPU-hours."]}}